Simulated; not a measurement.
{"material": "AlN with Y on 8.33% of the cation sites, as a (0001) film at -2% biaxial strain", "series": ["AlN with 4 X on cation sites, in a cell of 48 formula units, as a film at -2% strain: the element X changes", "AlN with 4 Y on cation sites, in a cell of 48 formula units, as a film: the strain changes", "Wurtzites with 4 Y on cation sites, in a cell of 48 formula units, as a film at -2% strain: the host changes", "AlN with n Y on cation sites, in a cell of 48 formula units, as a film at -2% strain: the number n changes"], "method": "Plane-wave PAW DFT in our DFT code, with static nuclei, in a neutral periodic cell of 48 formula units, Al44Y4N48. Structures were searched with the learned potential PET-MAD, which also proposed the steps, and relaxed on r²SCAN+rVV10's forces at the k-point (¼, ¼, ¼). Values in r²SCAN, PBEsol and LDA are each relaxed again in that functional, on its own lattice, and HSE06's are single points on the r²SCAN+rVV10 structures. Energies, gaps and charges are taken on four k-points that include Γ, after a search for lower electronic states, which also tries spin in the main method, and in the others if the gap is narrow. A gap is between the last filled and the first empty level there, a defect's included. The smooth cutoff is centred at 570 eV, or 510 eV in HSE06. The film is a bulk cell with no surfaces, whose plane is held at this strain from the same composition's stress-free wurtzite phase (positive is tensile). Its height is free. The cations are in one fixed quasi-random arrangement. Coordinations are Hoppe's effective ones, with their weighted bond lengths. The dopants' and vacancies' sites aren't searched again in the reversed state, so it can differ in energy. Uniform reversal is a climbing elastic band on which the columns of atoms along c are held in step. The atoms are otherwise free. A barrier is its top over the starting state. That top wasn't tested for a second unstable direction, so a lower way may lie beside it. The polarisation is half the charge that a reversal moves along c, by Berry phases. Those phases, and the images' and the reversed state's energies, are at (¼, ¼, ¼). The steepest slope is the field along c at which the band's own path would run downhill throughout. Nothing is relaxed in a field, so it only estimates the intrinsic coercive field. Real films switch by nuclei and moving walls, at lower fields. The free path holds no atoms, and its barrier depends on the cell's size. It was searched with PET-MAD, on which its way between the saddles rests. The other methods have only the saddle that is highest in the main one.", "known_errors": ["The checks against measurements give mean differences, for r²SCAN+rVV10 unless another method is named. Our marks were set beforehand. A value's is in brackets, and changes between compositions or stresses have to be within 50% of their size, with 80% going the right way.", "The polarisation, against the remanent one of AlScN, AlBN, AlYN, AlGdN, GaScN and ZnMgO films: 7% off on 15 values (mark 10%); the changes are 37% off; 6 of 6 go the right way. This met our marks.", "The steepest slope of a uniform reversal's energy against its polarisation, in stress-free cells, against alloy films' coercive fields: 4.0 times as large on 9 values (mark 50%). This missed our marks. In clamped AlScN it's 6 times. Films switch by nuclei and moving walls.", "That slope's relative changes, against those of coercive fields: the changes are 39% off; 12 of 14 go the right way. This met our marks.", "Barriers have no measured values. Other dopants weren't checked, nor the effects of vacancies.", "VASP's r²SCAN+rVV10 differs by 1% on 6 barriers (of 228 meV per formula unit on average).", "In undoped crystals, on 24 barriers (of 409 meV per formula unit on average), the differences from the RPA are 3% for r²SCAN+rVV10, 4% for r²SCAN, 8% for PBEsol, 4% for LDA and 2% for HSE06.", "The free path is searched twice, the second time harder, and the lower sound one is kept. ", "Our DFT code warns that the Berry phases' mesh is coarse, but 2×2×4 k-points changed 7 polarisations by 0.2% at most.", "Another quasi-random arrangement of the dopants changed 12 uniform barriers by 4% on average, and 19 meV per formula unit at most."], "starting_state": {"r²SCAN+rVV10": {"a_A": 3.103, "c_A": 5.09, "c_over_a": 1.64, "mean_u": 0.378, "least_and_most_buckling_of_a_column_A": [0.46, 0.69], "volume_per_cation_site_A3": 21.22, "by_element": {"Al": {"coordination": 4.0, "bond_A": 1.881, "bader_charge_e": 2.5}, "Y": {"coordination": 4.0, "bond_A": 2.168, "bader_charge_e": 1.96}, "N": {"coordination": 3.8, "bond_A": 1.888, "bader_charge_e": -2.45}}, "mean_stress_in_the_plane_GPa": -8.9}, "gap_eV": {"r²SCAN+rVV10": 4.31, "HSE06": 5.1}}, "uniform_reversal": {"by the layered hexagonal structure": {"motion": "Each buckled layer flattens, and buckles the other way.", "barrier_meV_per_formula_unit": {"r²SCAN+rVV10": 567.6, "r²SCAN": 567.0, "PBEsol": 524.8, "LDA": 540.8, "HSE06": 558.3}, "polarisation_uC_per_cm2": {"r²SCAN+rVV10": 137.2, "r²SCAN": 136.8, "PBEsol": 136.4, "LDA": 138.7}, "steepest_slope_as_a_field_there_and_back_MV_per_cm": {"r²SCAN+rVV10": [45.1, 45.1], "r²SCAN": [45.2, 45.2], "PBEsol": [41.6, 41.6], "LDA": [43.2, 43.1]}, "reversed_state's_energy_meV_per_formula_unit": {"r²SCAN+rVV10": 0.7, "r²SCAN": 0.7, "PBEsol": 0.6, "LDA": 0.6}, "r²SCAN+rVV10": {"anions'_mean_travel_against_the_cations_A": 1.241, "effective_charge_of_an_anion_over_that_travel_e": -2.93, "images": {"charge_switched_uC_per_cm2": [0.0, 5.9, 18.6, 41.1, 70.9, 103.6, 137.3, 170.8, 203.6, 233.6, 256.0, 268.5, 274.4], "energy_meV_per_formula_unit": [0.0, 16.9, 78.7, 204.9, 375.1, 515.2, 567.6, 515.6, 375.3, 203.9, 78.9, 17.6, 0.7], "largest_force_left_eV_per_A": 0.04}}, "top": {"r²SCAN+rVV10": {"a_A": 3.103, "c_A": 4.666, "c_over_a": 1.504, "mean_u": 0.5, "least_and_most_buckling_of_a_column_A": [-0.01, 0.01], "volume_per_cation_site_A3": 19.45, "by_element": {"Al": {"coordination": 3.2, "bond_A": 1.782, "bader_charge_e": 2.52}, "Y": {"coordination": 4.1, "bond_A": 2.114, "bader_charge_e": 1.93}, "N": {"coordination": 3.1, "bond_A": 1.786, "bader_charge_e": -2.47}}, "mean_stress_in_the_plane_GPa": -44.5}, "gap_eV": {"r²SCAN+rVV10": 3.25, "HSE06": 3.94}}}}, "lowest_free_path_found": {"search": "PET-MAD relaxed 10 paths, towards 1 reversed state. The one that was kept, by its r²SCAN+rVV10 top, began as the route by the layered hexagonal structure, taken by single columns. It has 23 high summits in PET-MAD, of which r²SCAN+rVV10 refined 1.", "barrier_meV_per_formula_unit": {"r²SCAN+rVV10": 73.2, "r²SCAN": 68.6, "PBEsol": 73.8, "LDA": 77.2, "HSE06": 69.6}, "r²SCAN+rVV10": {"barrier_eV_per_cell": 3.51, "barrier_over_the_lowest_uniform_one": 0.13, "columns_at_the_top": {"under a fifth of the way": 10, "on their way": 1, "over four fifths of the way": 13}}, "top": {"r²SCAN+rVV10": {"a_A": 3.103, "c_A": 5.217, "c_over_a": 1.681, "mean_u": 0.5143, "least_and_most_buckling_of_a_column_A": [-0.73, 0.74], "volume_per_cation_site_A3": 21.75, "by_element": {"Al": {"coordination": 3.9, "bond_A": 1.875, "bader_charge_e": 2.5}, "Y": {"coordination": 4.0, "bond_A": 2.181, "bader_charge_e": 1.98}, "N": {"coordination": 3.8, "bond_A": 1.882, "bader_charge_e": -2.46}}, "mean_stress_in_the_plane_GPa": -8.4}, "gap_eV": {"r²SCAN+rVV10": 3.8, "HSE06": 4.54}}}, "changes": {"from": "AlN with Y on 8.33% of the cation sites, as a (0001) film at 0% biaxial strain", "the barrier to uniform reversal by the layered hexagonal structure, in meV per formula unit": {"r²SCAN+rVV10": 159.6, "r²SCAN": 154.9, "PBEsol": 158.3, "LDA": 165.9, "HSE06": 156.8, "methods_agree_on_the_sign": "yes"}, "the barrier on the lowest free path found, in meV per formula unit": {"r²SCAN+rVV10": -1.6, "r²SCAN": -2.6, "PBEsol": 0.0, "LDA": 0.4, "HSE06": -2.1, "methods_agree_on_the_sign": "too close to tell"}, "the polarisation that reverses by the layered hexagonal structure, in μC/cm²": {"r²SCAN+rVV10": 10.3, "r²SCAN": 10.1, "PBEsol": 10.7, "LDA": 11.0, "methods_agree_on_the_sign": "yes"}}, "r²SCAN+rVV10_structure_at_the_top_by_the_layered_hexagonal_structure": {"cell_A": [[9.309, 0.0, 0.0], [0.0, 10.749, 0.0], [0.0, 0.0, 9.332]], "fractional_positions": {"Al": "0.9997 0.0022 0.9740; 0.1658 0.2517 0.9723; 0.0036 0.1686 0.2109; 0.1632 0.4194 0.2054; 0.9907 0.0038 0.4644; 0.1601 0.2512 0.4648; 0.0002 0.1691 0.7273; 0.1612 0.4155 0.7286; 0.9988 0.4997 0.9633; 0.1621 0.7505 0.9676; 0.0033 0.6647 0.2128; 0.1621 0.9134 0.2083; 0.9898 0.4990 0.4767; 0.1557 0.7504 0.4718; 0.9998 0.6639 0.7287; 0.1588 0.9165 0.7291; 0.3304 0.9986 0.9704; 0.5012 0.2451 0.9823; 0.3285 0.1679 0.2046; 0.4991 0.4100 0.2137; 0.5077 0.2449 0.4527; 0.3277 0.1603 0.7346; 0.3329 0.5008 0.9671; 0.5007 0.7527 0.9572; 0.3288 0.6700 0.1976; 0.4981 0.9238 0.2074; 0.5066 0.7531 0.4875; 0.3280 0.6757 0.7389; 0.5025 0.9202 0.7340; 0.6698 0.9987 0.9662; 0.8341 0.2477 0.9760; 0.6700 0.1634 0.2098; 0.8383 0.4106 0.2061; 0.6767 0.0016 0.4750; 0.8346 0.2493 0.4612; 0.6738 0.1587 0.7276; 0.8380 0.4125 0.7331; 0.6688 0.4985 0.9693; 0.8354 0.7516 0.9613; 0.8375 0.9226 0.2154; 0.6773 0.4982 0.4704; 0.8378 0.7524 0.4846; 0.6712 0.6711 0.7261; 0.8395 0.9182 0.7264", "Y": "0.3311 0.9968 0.4693; 0.5022 0.4070 0.7170; 0.3290 0.5078 0.4642; 0.6667 0.6697 0.2229", "N": "0.0016 0.0055 0.2095; 0.1659 0.2538 0.2069; 0.9993 0.1660 0.4707; 0.1414 0.4100 0.4621; 0.0005 0.0049 0.7291; 0.1678 0.2508 0.7299; 0.0005 0.1682 0.9676; 0.1664 0.4183 0.9735; 0.9969 0.5012 0.2098; 0.1643 0.7474 0.2055; 0.9980 0.6611 0.4798; 0.1365 0.9082 0.4615; 0.9989 0.4980 0.7300; 0.1603 0.7535 0.7339; 0.9972 0.6651 0.9618; 0.1644 0.9167 0.9766; 0.3287 0.0021 0.2127; 0.4993 0.2434 0.2086; 0.3323 0.1910 0.4656; 0.5228 0.4077 0.4595; 0.3272 0.9940 0.7275; 0.5015 0.2168 0.7248; 0.3311 0.1655 0.9733; 0.4981 0.4134 0.9697; 0.3348 0.5020 0.2099; 0.4773 0.7646 0.2105; 0.3319 0.7001 0.4752; 0.5271 0.9112 0.4805; 0.3129 0.5124 0.7238; 0.5015 0.7509 0.7340; 0.3325 0.6683 0.9631; 0.4995 0.9202 0.9608; 0.6679 0.9974 0.2089; 0.8367 0.2461 0.2174; 0.6718 0.1634 0.4591; 0.8335 0.4123 0.4702; 0.6732 0.9957 0.7326; 0.8322 0.2484 0.7200; 0.6696 0.1651 0.9783; 0.8356 0.4124 0.9690; 0.6685 0.4781 0.2025; 0.8580 0.7632 0.2272; 0.6693 0.6638 0.4803; 0.8344 0.9168 0.4748; 0.6881 0.5097 0.7360; 0.8372 0.7532 0.7183; 0.6684 0.6687 0.9676; 0.8361 0.9161 0.9672"}}, "run_times": ["one route's r²SCAN+rVV10 relaxations and elastic bands in our DFT code, with starts and steps from PET-MAD (96 atoms): 700 s on 8 vCPUs (AMD EPYC 9755).", "a search for paths with PET-MAD, and its r²SCAN+rVV10 saddles in our DFT code, 2 runs (96 atoms): 2,811 to 6,480 s each on 16 vCPUs (AMD EPYC 9755).", "r²SCAN+rVV10 single points in our DFT code, with a search for lower electronic states and Bader charges (96 atoms): 409 s on 8 vCPUs (AMD EPYC 9755).", "the phases, bands and saddle relaxed again in r²SCAN, in our DFT code, with steps from PET-MAD (96 atoms): 358 s on 8 vCPUs (AMD EPYC 9755).", "r²SCAN single points in our DFT code, with a search for lower electronic states (96 atoms): 220 s on 8 vCPUs (AMD EPYC 9755).", "the phases, bands and saddle relaxed again in PBEsol, in our DFT code, with steps from PET-MAD (96 atoms): 349 s on 8 vCPUs (AMD EPYC 9755).", "PBEsol single points in our DFT code, with a search for lower electronic states (96 atoms): 37 s on 8 vCPUs (AMD EPYC 9755).", "the phases, bands and saddle relaxed again in LDA, in our DFT code, with steps from PET-MAD (96 atoms): 337 s on 8 vCPUs (AMD EPYC 9755).", "LDA single points in our DFT code, with a search for lower electronic states (96 atoms): 33 s on 8 vCPUs (AMD EPYC 9755).", "HSE06 single points in our DFT code, with a search for lower electronic states (96 atoms): 21 s on one H100.", "r²SCAN+rVV10 single points in our DFT code, with a search for lower electronic states and Berry phases (96 atoms): 378 s on 8 vCPUs (AMD EPYC 9755).", "r²SCAN single points in our DFT code, with a search for lower electronic states and Berry phases (96 atoms): 335 s on 8 vCPUs (AMD EPYC 9755).", "PBEsol single points in our DFT code, with a search for lower electronic states and Berry phases (96 atoms): 108 s on 8 vCPUs (AMD EPYC 9755).", "LDA single points in our DFT code, with a search for lower electronic states and Berry phases (96 atoms): 57 s on 8 vCPUs (AMD EPYC 9755)."]}